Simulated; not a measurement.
{"formula": "V5Fe4P4", "space_group": "I4/m", "property": "Bader charges", "method": {"name": "r²SCAN, with Bader's analysis of the density", "program": "our DFT code", "known_error": "In our tests on over 100 crystals, our DFT code's and VASP's mean charges of an element differed by 0.01 e in the median, and by about 0.3 e at most, in perchlorates, where our DFT code's match a calculation with all the electrons."}, "notes": ["Sites are numbered by element in the order of the structure's list, and are given only where an element's atoms differ by 0.05 e or more.", "A Bader charge is not an oxidation state: in a salt it's usually smaller, and in an alloy it also counts how the atoms share the space.", "Our own script averages the atoms' charges, and gives any maximum of the density on a bond between two like atoms of a non-metal or metalloid to those atoms.", "Electrons between the atoms, as in an electride, count as an atom's unless the density has a maximum there.", "The remaining notes are on the crystal's structure and ground state.", "r²SCAN puts the magnetic metals Cr, Fe and Co too low in energy beside many of their compounds, so one that has been made can seem unstable, most of all where that element is among its competing phases.", "r²SCAN can give a metal moments that are too large, or that the real one lacks, and can choose the wrong order."], "structure": {"cell": {"a": 9.808, "c": 3.289}, "sites": [["V", "2a", 0, 0, 0], ["V", "8h", 0.3068, 0.3787, 0], ["Fe", "8h", 0.1026, 0.5912, 0], ["P", "8h", 0.0636, 0.2411, 0]], "relaxed_in": "r²SCAN", "starting_structure": "a guess, made by putting other elements into a known structure and scaling its cell"}, "values": {"mean_charges_e": {"V": 0.99, "Fe": 0.19, "P": -1.43}, "charges_of_unlike_sites_e": {"V1": 0.8, "V2": 1.04}, "mean_basin_volumes_Å3": {"V": 10.2, "Fe": 10.7, "P": 16.1}}, "ground_state": {"method": "r²SCAN", "program": "our DFT code", "energy_above_hull_meV_per_atom": 51, "magnetic_order": "ferrimagnetic"}, "run_times": {"this_property": ["Our DFT code, r²SCAN single point with Bader charges (13 atoms, 648 k-points, spin-polarised): 75 s on 16 vCPUs (AMD EPYC)."]}}